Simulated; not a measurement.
{"formula": "ReP2H8Br6", "space_group": "Fm-3m", "property": "orbital make-up of the electronic states", "method": {"name": "r²SCAN+rVV10, with Löwdin's projections of the states", "program": "our DFT code", "known_error": "In our tests on 61 crystals, our DFT code and VASP agreed within 0.05 eV on a centre and 1 point on a share nine times in ten, but another choice of orbitals often changes a share by 10 to 60% of itself, and typically moves a centre by 0.1 eV, or by 0.3 for an early metal's d and 0.7 for a metal's p."}, "notes": ["Our DFT code projects the states on free atoms' orbitals, made orthogonal by Löwdin's method, and our own script averages over energy, so counts and shares are approximate.", "A shell's centre is the mean energy of the middle 80% of its filled states, over all its element's atoms, and its marks are the means around their 10% and 90% points. Its count includes its share of the bonds, so a formally empty shell has one too.", "Energies are from the valence-band top, and states are counted down to −12 eV, or −17 for P 3p and Br 4p. A shell may have gaps between its marks, so its centre is a mean and needn't be a level. Weight in a distant band can pull a mark far out, and the centre too.", "The shares of the highest filled and the lowest empty state are means over any states that are degenerate with them. Those within 0.3 eV can differ, since a flatter band nearby can outweigh that state.", "The rest of the states lies in shells that aren't named, such as most elements' outer s, or in no orbital, as between the atoms. Most metals' empty p shells aren't projected on, so their neighbours' counts and shares take in part of that weight.", "These states are calculated without spin–orbit coupling, which would split Br 4p and Re 5d.", "The remaining notes are on the crystal's structure and ground state.", "Without a U, the gap in r²SCAN+rVV10 of a compound with moments on an open d shell can be several times too narrow.", "With spin–orbit coupling a gap in r²SCAN+rVV10 is usually too narrow, so it needn't be nearer the real one than the gap without.", "The magnetic orders were compared without spin–orbit coupling, which is strong on Re, and can change which is lowest.", "r²SCAN+rVV10 can choose the wrong magnetic order, or give one to a crystal that really has none."], "caution": "The crystal's structure or ground state is in some doubt; see the notes after the results.", "values": {"filled_shells": {"Re 5d": {"electrons_per_atom": 5.1, "centre_eV": -2.69, "lower_mark_eV": -4.0, "upper_mark_eV": -0.1}, "P 3p": {"electrons_per_atom": 3.1, "centre_eV": -6.11, "lower_mark_eV": null, "upper_mark_eV": -5.0}, "H 1s": {"electrons_per_atom": 0.7, "centre_eV": -6.12, "lower_mark_eV": -6.2, "upper_mark_eV": -5.6}, "Br 4p": {"electrons_per_atom": 5.4, "centre_eV": -2.02, "lower_mark_eV": -4.0, "upper_mark_eV": -0.7}}, "shares_within_0.3_eV_of_the_valence_band_top_percent": {"Re 5d": 50, "Br 4p": 47, "H 1s": 1, "the rest": 2}, "shares_within_0.3_eV_of_the_conduction_band_bottom_percent": {"Re 5d": 76, "Br 4p": 19, "H 1s": 1, "the rest": 3}, "shares_of_the_highest_filled_state_percent": {"Re 5d": 49, "Br 4p": 49, "H 1s": 1, "the rest": 1}, "shares_of_the_lowest_empty_state_percent": {"Re 5d": 77, "Br 4p": 17, "H 1s": 2, "the rest": 5}}, "structure": {"cell": {"a": 10.841}, "sites": [["Re", "4a", 0, 0, 0], ["P", "8c", 0.25, 0.25, 0.25], ["H", "32f", 0.3244, 0.3244, 0.3244], ["Br", "24e", 0.2328, 0, 0]], "relaxed_in": "r²SCAN+rVV10", "starting_structure": "a calculated one, made by putting other elements into a structure from the Materials Project or the Crystallography Open Database and relaxing it with the learned potential PET-OMat"}, "ground_state": {"method": "r²SCAN+rVV10", "program": "our DFT code", "energy_above_hull_meV_per_atom": 0, "magnetic_order": "antiferromagnetic"}, "notes_on_the_results": {"notes": ["Part of P 3p lies far down, among the s bands, which pull its lower mark down to −6.2 eV, so that isn't given as a value.", "The remaining notes are on the crystal's structure and ground state.", "In its magnetic order, a distortion strains the crystal by up to 0.3%, which is averaged out in the structure that is given."]}, "run_times": {"this_property": ["Our DFT code, r²SCAN+rVV10 single point with density of states (34 atoms, 48 k-points, 320-point k-mesh for the density of states, spin-polarised): 41 s on 16 vCPUs (Intel Xeon)."]}}